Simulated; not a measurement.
{"guest": "O", "face": "Rh(111)", "about": "O on the face and between the atoms under it. That bears on whether it gathers at the face of a growing film of Rh, or is buried in it. The face was cut from the crystal with a = 3.81 Å. In r²SCAN+rVV10 a thinner clean slab has a lower magnetic state, which isn't used.", "coverage": "3 O atoms in the cell, or 5.3 on each nm². One goes under the face while the others stay on their sites.", "method": "Plane-wave PAW DFT in VASP 6.6.1, with its usual datasets at 450 eV. rev-vdW-DF2 made the structures, from the proposals of the learned potential PET-MAD. RPBE, BEEF-vdW and r²SCAN+rVV10 are single points on those, with all lengths scaled to each one's own lattice. The face is an ideal one, in a small cell with no other defect, and energies are electronic unless they say otherwise. The slab is Rh54, 10.9 Å thick with its lowest 18 atoms held, in a cell of 0.56 nm² by 24.5 Å. Its k-mesh is 3×3 for structures and 4×4 shifted for energies, which are extrapolated from a Gaussian smearing of 0.2 eV, and have a dipole correction. The slab's runs have no spin, and each state was tested for a magnet from one start in rev-vdW-DF2. Against rev-vdW-DF2's, lengths are +1.2% in RPBE, +1.2% in BEEF-vdW, -0.3% in r²SCAN+rVV10. A depth is measured from the surface that a ball of radius 4 Å traces as it rolls over the film's nuclei. An atom is on the face where that is negative, shallow down to 2.15 Å, and deep from there to 4.3 Å.", "search": "PET-MAD relaxed 64 layers on the lone atom's sites, and DFT 2 of them. The layer is the lowest whose atoms all stay apart and on the face. The atom that goes under is PET-MAD's most weakly bound, among those whose removal moves no other by over 0.9 Å, if there are any. PET-MAD relaxed 220 starts of that atom, on the face and under it, and found 31 minima that leave the other atoms on their sites. DFT relaxed the lowest few of each zone. A zone's state is the lowest that ended there. Any structure in which whole planes of the film had slid was set aside, even if lower, since these values are for the unfaulted film. PET-MAD then tried 96 bands between near minima, and 48 pushes of the atom. A top is the highest saddle that DFT converged on the lowest route that was found between two states, and was followed down on both sides. A route may begin at any site on the face whose depth is less than −0.8 Å, since moves along the face are taken to be easier. A lower state or route may exist, and a hop this near the face needn't have the bulk's barrier.", "known_errors": ["Our check against measurements, mostly quoted ones, had only lone atoms in pure metals, with no halogen and only two on a lattice site. It added the interstitials' zero-point energies. For the deepest H's energy against the enthalpy of solution in the bulk, in 14 cases (H), rev-vdW-DF2 was off by a mean 0.11 eV (24% of their mean size), and by 21% in the changes between them, which met our mark. The first figure is 42% in RPBE, 52% in BEEF-vdW and 23% in r²SCAN+rVV10. For the face's state against the deepest, beside the enthalpy of segregation, in 15 cases (C, S, Si and H), rev-vdW-DF2 was off by a mean 0.29 eV (23% of their mean size), and by 56% in the changes between them, which missed our mark. The first figure is 25% in RPBE, 25% in BEEF-vdW and 30% in r²SCAN+rVV10. Those on a lattice site were off by 0.70 eV (50%) and 0.75 eV (79%), against measurements that we had marked beforehand as weak.", "For the barriers against measured ones, most of which are of diffusion in the bulk and were set beside the inner hop's, in 15 cases (C, H, N and O), rev-vdW-DF2 was off by a mean 0.24 eV (18% of their mean size), and by 34% in the changes between them, which missed our mark. The first figure is 17% in RPBE, 19% in BEEF-vdW and 19% in r²SCAN+rVV10.", "In random samples, the differences between a case's states and tops moved by a mean 0.01 eV (1% of their mean size) and at most 0.10 eV, in 174 cases, with two more k-points each way in rev-vdW-DF2. Lone atoms' formation energies then moved by a mean 0.01 eV (1% of their mean size) and at most 0.14 eV, in 171 cases. The Bader charges' grid wasn't tested.", "Our DFT code, a second code with its own datasets, differed on the energies between states and tops by a mean 0.02 eV (1% of their mean size) and at most 0.14 eV, in 122 cases, and in r²SCAN+rVV10 by a mean 0.02 eV (1% of their mean size) and at most 0.15 eV, in 122 cases. It didn't repeat the formation energies.", "On lattice sites, a larger slab moved those differences in rev-vdW-DF2 by a mean 0.11 eV (13% of their mean size) and at most 0.53 eV, in 18 cases, and the formation energies by a mean 0.09 eV (5% of their mean size) and at most 0.59 eV, in 20 cases.", "Between the atoms, a larger slab moved those differences in rev-vdW-DF2 by a mean 0.08 eV (4% of their mean size) and at most 0.37 eV, in 9 cases, and the formation energies by a mean 0.05 eV (4% of their mean size) and at most 0.20 eV, in 9 cases.", "With three times the starts, on the same potential, 1 of 119 states and 1 of 15 tops were new or over 0.05 eV lower."], "states": {"on the face": {"mean_formation_energy_eV": {"from": "H2O less H2, in the gas", "rev-vdW-DF2": 0.28, "RPBE": 0.69, "BEEF-vdW": 0.5, "r²SCAN+rVV10": 0.3, "range": "0.41 eV, 93% of their mean size", "signs": "agree"}, "in_rev-vdW-DF2": {"depth_Å": -1.57, "height_over_the_clean_face's_outermost_atoms_Å": 1.32, "nearest_neighbours_Å": {"Rh": [2.0, 2.0, 2.0]}, "nearest_other_guest_Å": 4.66, "bader_charge_e": -0.7, "largest_move_of_a_film_atom_Å": 0.05, "strain_energy_of_the_film_without_its_guests_on_the_structures_mesh_eV": 0.14, "wavenumbers_cm-1": "341 342 504", "it_and_its_neighbours_Å": "O 0.00 0.00 1.32; Rh 0.00 -1.54 0.05; Rh 1.34 0.77 0.05; Rh -1.34 0.77 0.05; O 4.04 -2.33 1.32; O 4.04 2.33 1.32"}}, "shallow": {"energy_over_that_on_the_face_eV": {"rev-vdW-DF2": 2.19, "RPBE": 2.17, "BEEF-vdW": 2.03, "r²SCAN+rVV10": 2.16, "range": "0.16 eV, 7% of their mean size", "signs": "agree"}, "in_rev-vdW-DF2": {"depth_Å": 0.27, "height_over_the_clean_face's_outermost_atoms_Å": -0.35, "nearest_neighbours_Å": {"Rh": [1.88, 1.91, 1.91, 1.98]}, "nearest_other_guest_Å": 3.84, "bader_charge_e": -0.83, "largest_move_of_a_film_atom_Å": 0.48, "strain_energy_of_the_film_without_its_guests_on_the_structures_mesh_eV": 1.7, "wavenumbers_cm-1": "506 599 627", "it_and_its_neighbours_Å": "O 0.00 0.00 -0.35; Rh 1.47 -0.85 0.45; Rh -0.04 1.82 0.22; Rh -1.60 -0.88 0.22; Rh -0.02 0.01 -2.33; O 2.93 -1.69 1.48; O 2.68 3.11 1.36"}}, "deep": {"energy_over_that_on_the_face_eV": {"rev-vdW-DF2": 3.04, "RPBE": 3.0, "BEEF-vdW": 2.88, "r²SCAN+rVV10": 3.01, "range": "0.16 eV, 5% of their mean size", "signs": "agree"}, "in_rev-vdW-DF2": {"depth_Å": 3.56, "height_over_the_clean_face's_outermost_atoms_Å": -3.58, "nearest_neighbours_Å": {"Rh": [1.92, 1.92, 1.92, 1.92]}, "nearest_other_guest_Å": 5.28, "bader_charge_e": -0.81, "largest_move_of_a_film_atom_Å": 0.49, "strain_energy_of_the_film_without_its_guests_on_the_structures_mesh_eV": 1.89, "wavenumbers_cm-1": "566 570 615", "it_and_its_neighbours_Å": "O 0.00 0.00 -3.58; Rh 0.05 0.03 -1.66; Rh -1.51 0.87 -4.39; Rh 0.00 -1.74 -4.39; Rh 1.50 0.86 -4.42; O 1.42 0.82 1.44; O -2.75 -1.59 1.48"}}}, "barriers": {"rates": "By transition-state theory for one atom, at kT/h over the highest in free energy of the top and the two states, with no tunnelling or count of equivalent paths. Only that atom vibrates, harmonically and as in rev-vdW-DF2, with modes under 50 cm⁻¹ raised to that. At a top it has the two modes across its own motion.", "°C": [200, 300, 400], "from the face to the shallow state": {"route": "PET-MAD's route has 1 saddle. DFT tried the tops of 2 routes.", "inward": {"barrier_eV": {"rev-vdW-DF2": 2.31, "RPBE": 2.21, "BEEF-vdW": 2.1, "r²SCAN+rVV10": 2.32, "range": "0.22 eV, 10% of their mean size"}, "rev-vdW-DF2_zero_point_change_to_the_top_eV": 0.01, "rev-vdW-DF2_prefactor_at_300_°C_per_s": "4.4e+12", "log10_rate_constant_per_s": {"rev-vdW-DF2": [-12.0, -7.7, -4.7], "RPBE": [-11.0, -6.9, -4.0], "BEEF-vdW": [-9.8, -5.8, -3.1], "r²SCAN+rVV10": [-12.1, -7.8, -4.8], "range": [2.3, 2.0, 1.7]}}, "outward": {"barrier_eV": {"rev-vdW-DF2": 0.12, "RPBE": 0.04, "BEEF-vdW": 0.06, "r²SCAN+rVV10": 0.16, "range": "0.12 eV, of values near zero"}, "rev-vdW-DF2_zero_point_change_to_the_top_eV": -0.03, "rev-vdW-DF2_prefactor_at_300_°C_per_s": "8.2e+12", "log10_rate_constant_per_s": {"rev-vdW-DF2": [11.9, 12.1, 12.2], "RPBE": [12.7, 12.8, 12.8], "BEEF-vdW": [12.5, 12.6, 12.7], "r²SCAN+rVV10": [11.4, 11.7, 11.9], "range": [1.3, 1.1, 0.9]}}, "top_in_rev-vdW-DF2": {"depth_Å": -0.09, "height_over_the_clean_face's_outermost_atoms_Å": 0.03, "nearest_neighbours_Å": {"Rh": [1.86, 1.9, 1.9, 2.19]}, "nearest_other_guest_Å": 3.79, "bader_charge_e": -0.84, "largest_move_of_a_film_atom_Å": 0.92, "strain_energy_of_the_film_without_its_guests_on_the_structures_mesh_eV": 2.0, "wavenumbers_cm-1": "611 682", "it_and_its_neighbours_Å": "O 0.00 0.00 0.03; Rh 1.44 -0.83 0.87; Rh -1.74 -0.78 0.05; Rh -0.19 1.89 0.05; Rh -0.16 0.09 -2.16; O 3.01 -1.74 1.54; O 2.54 3.20 1.35"}, "minima_on_its_two_sides_in_rev-vdW-DF2": {"outer": {"is": "on the face", "depth_Å": -1.53, "eV_against_the_top_on_the_structures_mesh": -2.17}, "inner": {"is": "shallow", "depth_Å": 0.27, "eV_against_the_top_on_the_structures_mesh": -0.1}}}, "from the shallow state to the deep state": {"route": "PET-MAD's route has 5 saddles, of which DFT tried the highest 3. DFT tried the tops of 2 routes.", "inward": {"no_single_barrier_or_rate": "In rev-vdW-DF2 on the structures' mesh, the route passes a minimum 2.04 eV under this state, at a depth of -1.5 Å, from which it has to climb 4.47 eV. That minimum would hold the atom, and the top's height wouldn't give the time that this way takes.", "top_over_this_state_eV": {"rev-vdW-DF2": 2.47, "RPBE": 2.28, "BEEF-vdW": 2.28, "r²SCAN+rVV10": 2.54, "range": "0.26 eV, 11% of their mean size"}}, "outward": {"no_single_barrier_or_rate": "In rev-vdW-DF2 on the structures' mesh, the route passes a minimum 2.85 eV under this state, at a depth of -1.5 Å, from which it has to climb 2.04 eV. That minimum would hold the atom, and the top's height wouldn't give the time that this way takes.", "top_over_this_state_eV": {"rev-vdW-DF2": 1.61, "RPBE": 1.45, "BEEF-vdW": 1.43, "r²SCAN+rVV10": 1.69, "range": "0.26 eV, 17% of their mean size"}}, "top_in_rev-vdW-DF2": {"depth_Å": 1.72, "height_over_the_clean_face's_outermost_atoms_Å": -1.88, "nearest_neighbours_Å": {"Rh": [1.84, 1.84, 1.84]}, "nearest_other_guest_Å": 3.15, "bader_charge_e": -0.81, "largest_move_of_a_film_atom_Å": 0.27, "strain_energy_of_the_film_without_its_guests_on_the_structures_mesh_eV": 2.34, "wavenumbers_cm-1": "688 689", "it_and_its_neighbours_Å": "O 0.00 0.00 -1.88; Rh -1.58 -0.91 -2.14; Rh 0.00 1.82 -2.13; Rh 1.58 -0.91 -2.12; O 0.00 0.00 1.27; O -4.03 -2.33 1.42"}, "minima_on_its_two_sides_in_rev-vdW-DF2": {"outer": {"is": "shallow", "depth_Å": 1.06, "eV_against_the_top_on_the_structures_mesh": -0.87}, "inner": {"is": "deep", "depth_Å": 2.51, "eV_against_the_top_on_the_structures_mesh": -1.54}}}}, "run_times": ["rev-vdW-DF2 single points on a crystal at several volumes in VASP (1 atoms): 361 s on 16 vCPUs (AMD EPYC).", "RPBE single points on a crystal at several volumes in VASP (1 atoms): 28 s on 16 vCPUs (Intel Xeon).", "BEEF-vdW single points on a crystal at several volumes in VASP (1 atoms): 242 s on 16 vCPUs (Intel Xeon).", "r²SCAN+rVV10 single points on a crystal at several volumes in VASP (1 atoms): 82 s on 16 vCPUs (AMD EPYC).", "a search with the learned potential PET-MAD, 9 runs (54 to 57 atoms): 14 to 4,187 s each on 16 vCPUs (AMD EPYC, Intel Xeon).", "rev-vdW-DF2 relaxation of a slab in VASP, with the learned potential PET-MAD choosing the steps, 16 runs (54 to 57 atoms): 1,055 to 8,192 s each on 16 vCPUs (AMD EPYC).", "rev-vdW-DF2 single point on a slab in VASP, with Bader's charges by critic2, 9 runs (54 to 57 atoms): 788 to 1,248 s each on 16 vCPUs (AMD EPYC, Intel Xeon).", "RPBE, BEEF-vdW and r²SCAN+rVV10 single points on a slab in VASP, 6 runs (54 to 57 atoms): 2,144 to 5,355 s each on 16 vCPUs (AMD EPYC, Intel Xeon).", "rev-vdW-DF2 test for spin in VASP (54 atoms): 7,492 s on 16 vCPUs (AMD EPYC).", "rev-vdW-DF2 test for spin, force constants of a guest, and single point without it in VASP, 6 runs (57 atoms): 3,321 to 5,201 s each on 16 vCPUs (AMD EPYC, Intel Xeon).", "rev-vdW-DF2 search for a saddle in VASP, with the learned potential PET-MAD choosing the steps, 6 runs (57 atoms): 1,541 to 5,687 s each on 16 vCPUs (AMD EPYC).", "rev-vdW-DF2 relaxations from a saddle's two sides in VASP, with the learned potential PET-MAD choosing the steps, 2 runs (57 atoms): 3,825 to 5,435 s each on 16 vCPUs (AMD EPYC, Intel Xeon).", "rev-vdW-DF2 relaxation of a molecule, and its single points in four functionals, in VASP, 2 runs (2 to 3 atoms): 132 to 209 s each on 16 vCPUs (AMD EPYC)."]}